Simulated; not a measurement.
{"formula": "V2Rh3Ir3", "space_group": "Pm", "property": "Bader charges", "method": {"name": "r²SCAN, with Bader's analysis of the density", "program": "our DFT code", "known_error": "In our tests on over 100 crystals, our DFT code's and VASP's mean charges of an element differed by 0.01 e in the median, and by about 0.3 e at most, in perchlorates, where our DFT code's match a calculation with all the electrons."}, "notes": ["A Bader charge is not an oxidation state: in a salt it's usually smaller, and in an alloy it also counts how the atoms share the space.", "Our own script averages the atoms' charges, and gives any maximum of the density on a bond between two like atoms of a non-metal or metalloid to those atoms.", "Electrons between the atoms, as in an electride, count as an atom's unless the density has a maximum there.", "The values leave out spin–orbit coupling."], "structure": {"cell": {"a": 5.387, "b": 4.306, "c": 5.399, "beta": 119.75}, "sites": [["V", "1a", 0, 0, 0], ["V", "1b", 0.3343, 0.5, 0.6728], ["Rh", "1a", 0.002, 0, 0.5027], ["Rh", "1a", 0.5003, 0, 0.5042], ["Rh", "1b", 0.8353, 0.5, 0.1704], ["Ir", "1a", 0.5007, 0, 1.0011], ["Ir", "1b", 0.3331, 0.5, 0.1698], ["Ir", "1b", 0.8347, 0.5, 0.6709]], "relaxed_in": "r²SCAN", "starting_structure": "a calculated one from the Open Quantum Materials Database"}, "values": {"mean_charges_e": {"V": 1.34, "Rh": -0.3, "Ir": -0.59}, "mean_basin_volumes_Å3": {"V": 8.7, "Rh": 14.2, "Ir": 16.2}}, "ground_state": {"method": "r²SCAN", "program": "our DFT code", "energy_above_hull_meV_per_atom": 0, "magnetic_order": "none"}, "run_times": {"this_property": ["Our DFT code, r²SCAN single point with Bader charges (8 atoms, 900 k-points): 28 s on 16 vCPUs (AMD EPYC)."]}}